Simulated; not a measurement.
{"formula": "Sc3Ni", "space_group": "Immm", "property": "orbital make-up of the electronic states", "method": {"name": "r²SCAN, with Löwdin's projections of the states", "program": "our DFT code", "known_error": "In our tests on 61 crystals, our DFT code and VASP agreed within 0.05 eV on a centre and 1 point on a share nine times in ten, but another choice of orbitals often changes a share by 10 to 60% of itself, and typically moves a centre by 0.1 eV, or by 0.3 for an early metal's d and 0.7 for a metal's p."}, "notes": ["Our DFT code projects the states on free atoms' orbitals, made orthogonal by Löwdin's method, and our own script averages over energy, so counts and shares are approximate.", "A shell's centre is the mean energy of the middle 80% of its filled states, over all its element's atoms, and its marks are the means around their 10% and 90% points. Its count includes its share of the bonds, so a formally empty shell has one too.", "Energies are from the Fermi level, and states are counted down to −12 eV, or −17 for Sc 3d. A shell may have gaps between its marks, so its centre is a mean and needn't be a level. Weight in a distant band can pull a mark far out, and the centre too.", "Densities of states are of both spins, and are converged to about 5%, except beside narrow peaks and in dips. Those at the Fermi level are averaged over about 0.1 eV, so beside a steep edge they take in its tail.", "The rest of the states lies in shells that aren't named, such as most elements' outer s, or in no orbital, as between the atoms. Most metals' empty p shells aren't projected on, so their neighbours' counts and shares take in part of that weight.", "The d shell of Sc is wide enough to take in part of the neighbours' states, so its weight in the filled states and at the Fermi level can be too high."], "caution": "The crystal's structure or ground state is in some doubt; see the notes after the results.", "structure": {"cell": {"a": 3.329, "b": 4.839, "c": 9.943}, "sites": [["Sc", "2a", 0, 0, 0], ["Sc", "4j", 0.5, 0, 0.2999], ["Ni", "2c", 0.5, 0.5, 0]], "relaxed_in": "r²SCAN", "starting_structure": "a calculated one from the Alexandria database"}, "values": {"filled_shells": {"Sc 3d": {"electrons_per_atom": 1.9, "centre_eV": -1.3, "lower_mark_eV": -2.8, "upper_mark_eV": -0.2}, "Ni 3d": {"electrons_per_atom": 8.9, "centre_eV": -2.22, "lower_mark_eV": -2.7, "upper_mark_eV": -1.5}}, "states_at_the_fermi_level_per_eV_per_atom": 1.05, "mean_states_per_eV_per_atom_in_ranges_from_the_fermi_level": {"−1.5 to 0 eV": 0.87, "−0.3 to 0 eV": 1.06, "0 to 0.3 eV": 0.88, "0 to 1.5 eV": 1.17}, "shares_at_the_fermi_level_percent": {"Sc 3d": 67, "Ni 3d": 11, "the rest": 22}, "states_at_the_fermi_level_per_eV_per_atom_of_its_element": {"Sc 3d": 0.94, "Ni 3d": 0.44}}, "ground_state": {"method": "r²SCAN", "program": "our DFT code", "energy_above_hull_meV_per_atom": 59, "magnetic_order": "none"}, "notes_on_the_results": {"notes": ["Within 1.5 eV of the Fermi level the density of states, per eV and atom and averaged over about 0.1 eV, is highest (1.66) at +0.70 eV. Within 1.5 eV of the Fermi level it is lowest (0.62) at −1.20 eV.", "The remaining notes are on the crystal's structure and ground state.", "The crystal lies 59 meV per atom above another structure of this formula, one built by analogy with a form of Y₃Ni, in space group Pnma."]}, "run_times": {"this_property": ["Our DFT code, r²SCAN single point with density of states (4 atoms, 11×11×11 k-mesh, 21×21×21 k-mesh for the density of states): 26 s on 16 vCPUs (Intel Xeon)."]}}